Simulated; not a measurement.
{"title": "Selective deposition: Ir(MeCp)(chd) [(1,3-cyclohexadiene)(methylcyclopentadienyl)iridium] on a layer of the inhibitor SiMe₃(NMe₂) [(dimethylamino)trimethylsilane] on methylated amorphous SiO₂ (a model of SiOCH), with 2.8 Si–CH₃ and 1.4 OH per nm²", "layer": {"each_molecule_binds_by": "SiMe₃(NMe₂) + H* → SiC₃H₉* + C₂H₇N", "molecules_in_the_full_cell": 1, "molecules_per_nm2": 0.7, "note": "The layer is taken as given here, whether or not it would form and last at a process's temperature."}, "notation": "A star marks what is bound to the surface, and an inhibitor's group is written as its formula in square brackets.", "series": [{"series": "Selective deposition: Ir(MeCp)(chd) [(1,3-cyclohexadiene)(methylcyclopentadienyl)iridium] on a layer of SiMe₃(NMe₂) [(dimethylamino)trimethylsilane] on each surface", "what_changes": "the surface"}, {"series": "Selective deposition: each precursor on a layer of SiMe₃(NMe₂) [(dimethylamino)trimethylsilane] on methylated amorphous SiO₂ (a model of SiOCH), with 2.8 Si–CH₃ and 1.4 OH per nm²", "what_changes": "the precursor"}, {"series": "Selective deposition: Ir(MeCp)(chd) [(1,3-cyclohexadiene)(methylcyclopentadienyl)iridium] on a layer of each inhibitor on methylated amorphous SiO₂ (a model of SiOCH), with 2.8 Si–CH₃ and 1.4 OH per nm²", "what_changes": "the inhibitor"}], "method": {"slab": "The slab was cut from a glass that the learned potential PET-MAD-S 1.6 quenched from the melt, and that r²SCAN+rVV10 relaxed to zero stress. Its lower part is held, and the cut bonds there are capped with H or OH. That potential chose which silanols to condense, and CH₃ then took the place of four of the six OH that were left. One OH lies in the open, and the other is sheltered, on a Si that also bears a CH₃. r²SCAN+rVV10 relaxed that, and found none of a learned potential's annealed forms lower. Learned potentials proposed the layer's packing. For this record DFT relaxed all but the 34 held atoms of the slab's 121 (Si₃₀C₇H₂₈O₅₆), in a periodic cell of 12.05 by 12.04 Å at 91° (1.45 nm²) that is 30 Å high.", "dft": "Plane-wave PAW DFT, with a cutoff of 570 eV (around which the plane waves fade out), the Γ point alone, Gaussian smearing of 0.01 eV and a dipole correction. Each gas is one molecule in a box, at the same cutoff. Structures were converged on r²SCAN+rVV10's own forces, to 0.05 eV/Å, or at worst 0.1, unless a doubt says otherwise, by our optimiser, in which a learned potential only chooses the next point. Each energy is then a single point with a search for lower electronic states, magnetic ones included. The values in HSE06-D3(BJ), optB88-vdW, rev-vdW-DF2 and ωB97M-V are such single points on r²SCAN+rVV10's structures, and not those methods' own minima or saddles.", "search": "The structures were proposed by the potential PET-MAD (PET-MAD-S 1.6, learned from r²SCAN without spin), with D3(BJ) added. For binding, the whole precursor was dropped on the layer from up to 32 starts, and the lowest were briefly annealed with the layer. A reaction's own start counts as bound too, unless the potential's way in to it has a hump that would hinder it. A lower start behind such a hump is noted, or listed as a reaction if it binds by over 1.8 eV. Each search's energies count from the lowest, in DFT, of a few forms of the layer alone, among them any lower one that it had itself made. These reactions were searched, unless a note says otherwise: the sort that is fastest on the clean face and up to two others, at the roomiest places that the layer leaves, and the likeliest of a few sorts of attack on the inhibitor. For each, the precursor was lowered into the layer from up to 32 starts, held with its bonds half made, and annealed. The lowest structures were climbed to saddles, or scanned along those bonds. Where the top was low, the precursor was also drawn back out by stages, to look for a higher point on its way in. DFT then converged the best path's top and its products, but didn't follow the path between them. A saddle has a negative curvature in DFT along the reacting bonds, and may have soft unstable motions besides. Where none was reached, the top is a structure that springs held, without the springs' energy, which can lie above or below the true saddle. Where the way in has a top too, the values are for the one whose free energy at 500 K is estimated to be higher, and each rate takes whichever is higher by its own method and temperature. A second learned potential also annealed some of the best structures, and its structure is used where DFT found that clearly lower. A lower pose or path, or another reaction altogether, may exist.", "states": "All of these are r²SCAN+rVV10's, unless a key names another method. An atom's number is its place in the cell, and a bonded neighbour is any atom within about 1.3 times the sum of the covalent radii, which at a saddle can be a mere contact. Energies count from the surface before the step, with any arriving gas far away. A slab's gap and edges are those of the whole thin slab at its k-points, surface states and underside included, so they aren't the material's own. The dipole is the whole cell's, and is positive where its positive end is on top. The room above a site is the mean distance to the inhibitors' nearest heavy atom from points 1.5, 3 and 4.5 Å above it, each counted up to 6 Å. Positions are those of the precursor and the atoms that hold it, with the vacuum along +z.", "rates": "Rates are by transition-state theory, from each named method's energies on r²SCAN+rVV10's structures, with a value for each temperature. The spread is the range of the methods' logarithms. rev-vdW-DF2 and optB88-vdW are close kin, so their agreement shows little. Gases are ideal, with their translation, rigid rotation, symmetry number and spin. Estimated vibrations come from a rule of ours, which turns a gas's rigid motions into soft vibrations and is fitted to calculated ones, so their prefactors are only typical ones. On 919 calculated states, most of them outside that fit, it misses the free energy's thermal part by 12% on average (about 13-fold in a rate at 280 °C), and by far more with bulky ligands, so it's shifted to match a like calculated state where there is one. For a bulky precursor that is bonded or reacting on an insulator's layer, that shift instead comes from fits of ours to how tightly its structure is held, made on about 4,000 calculated states. With each face left out in turn, they miss those states' thermal part by 5% on average (about threefold in a rate at 250 °C). They're less sure in the most crowded states, and at a top that is no saddle. Every site is taken to cover 0.2 nm², to match the calculated one, to ignore its neighbours and to trap each molecule that strikes it while it's empty. Desorption follows from that by detailed balance. “At once” marks a constant over kT/h, about 10¹³ s⁻¹, where this theory fails and no spread is given. A reaction's rate is how fast an unreacted site is converted for good, if that were its only reaction. A product can fall back until its by-product leaves, or until a further step uses it up, which is assumed to take a second. Only the time that a site spends unreacted is counted, so a rate can exceed that step's. The rate includes the wait for a molecule, so it can't exceed the collisions, and methods that all reach that limit may still differ on the barrier. Tunnelling, other conformers and a weakly bound molecule's free gliding are left out, so the spread isn't the whole error. These are single steps on an ideal face, and not rates of growth."}, "known_errors": ["This method's transition states missed our check against measurements: r²SCAN+rVV10 put 18 of 19, mostly of small molecules on silicon and metals, lower against the gas than experiments do, and was off by 0.38 eV on average (76% of their mean size, or 3.7 decades in a rate at 250 °C), and rev-vdW-DF2 by 0.30 eV (59%). A second check judged r²SCAN+rVV10's mean errors by pass marks that we fixed beforehand. Its measurements are mostly of small molecules, and its desorptions mostly of weakly bound ones, near 200 K. The 55 free-energy barriers to desorption from metals were 22% off, mostly too high, which passes, but is no better than guessing one value for all (rev-vdW-DF2 was 30% off, mostly too low, and misses). Without Au and Ag r²SCAN+rVV10's error is 32%, which would miss. The 31 on bare oxides and graphite were 18% off, which passes (rev-vdW-DF2 was 29% off, and misses). The 20 prefactors of desorption were 1.5 decades off, mostly too high, which only just passes, but is no better than guessing one value for all. The 16 free-energy barriers to a first reaction on metals were 26% off, mostly too low, which misses (rev-vdW-DF2 was 26% off, mostly too low, and misses). The 14 free-energy barriers to a layer's decomposition on metals were 51% off, mostly too high, which misses, and is no better than guessing one value for all (rev-vdW-DF2 was 50% off, and misses). The worst was four times too high, in a perfect layer that left its fragments no free site, and 3 more layers gave no value. The 10 chances that a precursor reacts at a collision were 4.2 decades off, too high in 8, which misses, and is no better than guessing one value for all (rev-vdW-DF2 was 4.0 decades off, too high in 8, and misses). About half of those references are our estimates from the dose that saturates a face, whereas the calculation is for its best site. The 12 chances that H₂ or CH₄ reacts at a collision with a metal were 1.6 decades off, too high in 12, which passes (rev-vdW-DF2 was 1.0 decades off, too high in 10, and passes). The 43 full layers' densities were 27% off, which misses. On metals the outcome was right for 42 of 43 molecules that react on heating, and 18 of 27 that leave whole, which misses. Another 5 of its slowest cases hadn't ended. No rate was checked for a precursor of Mo, Ru or Hf, on a native oxide, or for any precursor on a layer.", "The layer is one packing in a small periodic cell, on an ideal slab, and a missing molecule repeats in every cell. A real layer has a range of gaps, and boundaries and dirt, and can spread aside to make room. A co-reactant can also change it, as by hydrolysing a silane's remaining ligands. So these numbers don't say whether a real film grows. No barrier in a layer has been checked against a measurement.", "Forty cases on layers were searched again, from another seed and with twice the effort. In r²SCAN+rVV10, 76 bound states moved by 0.06 eV on average (5% of the binding), and three were lower by 0.2 to 0.9 eV. 126 reactions' tops moved by 0.15 eV (13% of their mean distance from the gas's level): 12 were lower by 0.2 to 1.3 eV, and 14 higher by 0.2 to 1.0. So the fastest rate at 250 °C moved over a hundredfold on 17 of 75 faces. Both searches share their potentials and their rules for sites, and can miss the same path.", "Outside the rates, energies are electronic ones, extrapolated to no smearing, with no zero-point, thermal or entropy terms and no spin–orbit coupling. They hold for this slab and coverage, and the slab's size wasn't varied for this case.", "These are calculated steps on ideal slabs, and no forecast of whether or where a film grows, even where the methods agree. A rule that we built on such steps called 22 of 50 published cases of selective deposition rightly (44%), where always saying “no selectivity” gets 25.", "The SiOCH slab may not be in its lowest form. "], "doubts": ["This is one patch of 1.5 nm² of one glass, whose sites differ from each other and from other patches'. It has strained small rings, and hollows about 5 Å deep. Its methyls are all on top, where a real low-k film also has them inside, and often pores."], "on_the_full_layer": {"the_layer_alone": {"room_above_the_roomiest_site_Å": 6.0, "gap_eV": {"r²SCAN+rVV10": 5.81, "HSE06-D3(BJ)": 6.68}, "band_edges_from_the_vacuum_eV": {"r²SCAN+rVV10": {"highest_filled": -7.05, "lowest_empty": -1.24}, "HSE06-D3(BJ)": {"highest_filled": -7.72, "lowest_empty": -1.04}}, "dipole_e_Å": 0.0}, "binding": {"value": {"quantity": "adsorption energy of the whole precursor, which is negative where it binds", "eV": {"r²SCAN+rVV10": -0.67, "HSE06-D3(BJ)": -0.79, "optB88-vdW": -0.89, "rev-vdW-DF2": -0.62, "ωB97M-V": -0.76}, "agreement": "The slab's 5 methods with dispersion agree on the sign, and span 0.27 eV, or 40% of r²SCAN+rVV10's value."}, "held_by": "no bond or hydrogen bond, going by distances", "shortest_distances_Å": {"its H to the face's O": 2.41}, "height_of_its_Ir_above_the_undisturbed_layer's_highest_heavy_atom_Å": 0.1, "bader_charge_of_the_bound_molecule_e": 0.01}, "reactions": [{"sort": "exchange of its MeCp with the face's O–H", "equation": "O–H* + Ir(MeCp)(chd) → O–Ir(chd)* + MeCpH", "outcome": "DFT converged a saddle, which in the learned potential leads from the whole precursor to the products. On the way in between the inhibitors, the potential found no hump that lay above both its own top of the reaction and a level 1.1 eV under the gas.", "values": [{"quantity": "energy of the saddle, from the layer and the gas apart", "eV": {"r²SCAN+rVV10": 1.2, "HSE06-D3(BJ)": 1.26, "optB88-vdW": 0.78, "rev-vdW-DF2": 1.23, "ωB97M-V": 1.43}, "agreement": "The slab's 5 methods with dispersion agree on the sign, and span 0.65 eV, or 54% of r²SCAN+rVV10's value."}, {"quantity": "barrier, from the bound precursor to the saddle", "eV": {"r²SCAN+rVV10": 1.87, "HSE06-D3(BJ)": 2.04, "optB88-vdW": 1.67, "rev-vdW-DF2": 1.85, "ωB97M-V": 2.19}, "agreement": "The slab's 5 methods with dispersion span 0.52 eV, or 28% of r²SCAN+rVV10's value."}, {"quantity": "that top less the same reaction's on the clean face, each from its own reactants apart, in its own cell and at its own best site, which needn't be the same one", "eV": {"r²SCAN+rVV10": 0.44, "HSE06-D3(BJ)": 0.44, "optB88-vdW": 0.36, "rev-vdW-DF2": 0.45, "ωB97M-V": 0.41}, "agreement": "The slab's 5 methods with dispersion agree on the sign, and span 0.09 eV, or 20% of r²SCAN+rVV10's value."}, {"quantity": "reaction energy with all the products on the surface, from the layer and the gas apart", "eV": {"r²SCAN+rVV10": 0.51, "HSE06-D3(BJ)": 0.58, "optB88-vdW": 0.03, "rev-vdW-DF2": 0.54, "ωB97M-V": 0.64}, "agreement": "The slab's 5 methods with dispersion agree on the sign, and span 0.61 eV, or 120% of r²SCAN+rVV10's value."}, {"quantity": "reaction energy with its last product in the gas, from the layer and the gas apart", "eV": {"r²SCAN+rVV10": 1.76, "HSE06-D3(BJ)": 1.78, "optB88-vdW": 1.28, "rev-vdW-DF2": 1.68, "ωB97M-V": 1.85}, "agreement": "The slab's 5 methods with dispersion agree on the sign, and span 0.57 eV, or 32% of r²SCAN+rVV10's value."}], "states": [{"state": "the reaction's top", "energy_eV": 1.2, "lengths_Å": {"H108–C126": 1.39, "Ir122–O107": 2.08, "O107–H108": 1.22, "Ir122–C123": 2.77, "Ir122–C124": 3.35, "Ir122–C126": 3.21, "Ir122–C127": 2.59, "Ir122–C128": 2.22}, "height_of_its_Ir_above_the_undisturbed_layer's_highest_heavy_atom_Å": -1.7, "bonded_neighbours_Å": {"O107": "H108 1.22, Si72 1.62, Ir122 2.08", "H108": "O107 1.22, C126 1.39", "Ir122": "C139 2.05, C140 2.06, C141 2.11, C138 2.15, C128 2.22, O107 2.08", "C126": "H133 1.08, H108 1.39, C127 1.44, C124 1.45"}, "bader_charges_e": {"O107": -1.42, "H108": 0.45, "Ir122": 0.66, "C126": -0.2}, "gap_eV": {"r²SCAN+rVV10": 3.19, "HSE06-D3(BJ)": 3.97}, "dipole_e_Å": -0.05}, {"state": "the products on the surface", "energy_eV": 0.51, "lengths_Å": {"H108–C126": 1.09, "Ir122–O107": 1.99, "O107–H108": 2.32, "Ir122–C123": 2.88, "Ir122–C124": 3.34, "Ir122–C126": 3.16, "Ir122–C127": 2.27, "Ir122–C128": 2.18}, "height_of_its_Ir_above_the_undisturbed_layer's_highest_heavy_atom_Å": -1.7, "bonded_neighbours_Å": {"O107": "Si72 1.57, Ir122 1.99", "H108": "C126 1.09", "Ir122": "O107 1.99, C139 2.07, C140 2.09, C141 2.14, C128 2.18, C138 2.19, C127 2.27", "C126": "H108 1.09, H133 1.10, C124 1.50, C127 1.50"}, "bader_charges_e": {"O107": -1.47, "H108": 0.04, "Ir122": 0.77, "C126": 0.04}, "gap_eV": {"r²SCAN+rVV10": 2.93, "HSE06-D3(BJ)": 3.82}, "dipole_e_Å": 0.34}, {"state": "the surface without what leaves", "energy_eV": 1.76, "lengths_Å": {"Ir122–O107": 1.89}, "height_of_its_Ir_above_the_undisturbed_layer's_highest_heavy_atom_Å": -2.1, "bonded_neighbours_Å": {"O107": "Si72 1.60, Ir122 1.89", "Ir122": "O107 1.89, C138 2.07, C139 2.09, C141 2.10, C140 2.10"}, "bader_charges_e": {"O107": -1.42, "Ir122": 0.62}, "gap_eV": {"r²SCAN+rVV10": 2.93, "HSE06-D3(BJ)": 4.0}, "dipole_e_Å": 0.16}], "positions_Å": {"the reaction's top": "Si72 8.63 6.66 14.66; O107 7.56 6.51 15.88; H108 8.05 6.99 16.89; Ir122 5.65 6.18 16.62; C123 7.03 5.56 18.94; C124 8.30 6.05 18.67; C125 9.56 5.27 18.67; C126 8.16 7.41 18.21; C127 6.78 7.76 18.33; C128 6.06 6.62 18.76; H129 6.80 4.56 19.26; H130 9.45 4.33 19.21; H131 9.88 5.04 17.65; H132 10.38 5.83 19.14; H133 8.97 8.13 18.18; H134 6.36 8.76 18.21; H135 5.09 6.65 19.23; C136 3.74 3.91 16.71; C137 4.15 3.89 15.24; C138 4.89 5.17 14.88; C139 4.25 6.42 15.14; C140 3.62 6.48 16.45; C141 3.83 5.32 17.26; H142 2.73 3.52 16.86; H143 4.41 3.28 17.30; H144 4.77 3.01 15.02; H145 3.28 3.80 14.58; H146 5.55 5.12 14.02; H147 4.29 7.28 14.50; H148 3.18 7.40 16.81; H149 3.57 5.42 18.31"}}, {"sort": "addition of the face's O–H to its chd ligand and its Ir", "equation": "O–H* + Ir(MeCp)(chd) → O–Ir(MeCp)(chd·H)*", "outcome": "DFT converged a saddle, which in the learned potential leads from the whole precursor to the products. On the way in between the inhibitors, the potential found no hump that lay above both its own top of the reaction and a level 1.1 eV under the gas.", "values": [{"quantity": "energy of the saddle, from the layer and the gas apart", "eV": {"r²SCAN+rVV10": 1.3, "HSE06-D3(BJ)": 1.36, "optB88-vdW": 0.92, "rev-vdW-DF2": 1.34, "ωB97M-V": 1.26}, "agreement": "The slab's 5 methods with dispersion agree on the sign, and span 0.44 eV, or 34% of r²SCAN+rVV10's value."}, {"quantity": "barrier, from the bound precursor to the saddle", "eV": {"r²SCAN+rVV10": 1.97, "HSE06-D3(BJ)": 2.15, "optB88-vdW": 1.81, "rev-vdW-DF2": 1.96, "ωB97M-V": 2.01}, "agreement": "The slab's 5 methods with dispersion span 0.34 eV, or 17% of r²SCAN+rVV10's value."}, {"quantity": "that top less the same reaction's on the clean face, each from its own reactants apart, in its own cell and at its own best site, which needn't be the same one", "eV": {"r²SCAN+rVV10": 0.71, "HSE06-D3(BJ)": 0.75, "optB88-vdW": 0.64, "rev-vdW-DF2": 0.71, "ωB97M-V": 0.64}, "agreement": "The slab's 5 methods with dispersion agree on the sign, and span 0.11 eV, or 15% of r²SCAN+rVV10's value."}, {"quantity": "reaction energy with all the products on the surface, from the layer and the gas apart", "eV": {"r²SCAN+rVV10": -0.01, "HSE06-D3(BJ)": 0.04, "optB88-vdW": -0.36, "rev-vdW-DF2": 0.11, "ωB97M-V": -0.09}, "agreement": "The slab's 5 methods with dispersion disagree on the sign, and span 0.47 eV."}], "states": [{"state": "the reaction's top", "energy_eV": 1.3, "lengths_Å": {"H108–C138": 1.15, "Ir122–O107": 2.74, "O107–H108": 1.85, "Ir122–C138": 2.54}, "height_of_its_Ir_above_the_undisturbed_layer's_highest_heavy_atom_Å": -0.6, "bonded_neighbours_Å": {"O107": "Si72 1.56", "H108": "C138 1.15", "Ir122": "8 C at 2.11 to 2.26", "C138": "H146 1.09, H108 1.15, C139 1.50, C137 1.53"}, "bader_charges_e": {"O107": -1.58, "H108": 0.13, "Ir122": 0.74, "C138": -0.05}, "gap_eV": {"r²SCAN+rVV10": 2.47, "HSE06-D3(BJ)": 3.44}, "dipole_e_Å": 0.8}, {"state": "the products on the surface", "energy_eV": -0.01, "lengths_Å": {"H108–C138": 1.09, "Ir122–O107": 2.06, "O107–H108": 2.49, "Ir122–C138": 3.14}, "height_of_its_Ir_above_the_undisturbed_layer's_highest_heavy_atom_Å": -1.2, "bonded_neighbours_Å": {"O107": "Si72 1.57, Ir122 2.06", "H108": "C138 1.09", "Ir122": "O107 2.06, 8 C at 2.08 to 2.30", "C138": "H108 1.09, H146 1.10, C139 1.51, C137 1.53"}, "bader_charges_e": {"O107": -1.49, "H108": 0.01, "Ir122": 0.85, "C138": 0.07}, "gap_eV": {"r²SCAN+rVV10": 3.24, "HSE06-D3(BJ)": 4.27}, "dipole_e_Å": 0.39}]}, {"sort": "an attack across the Si–O bond that anchors the inhibitor", "equation": "O–[C₃H₉Si]* + Ir(MeCp)(chd) → O–Ir(chd)* + [C₃H₉Si]MeCp"}], "rates": {"celsius": [150, 250, 350], "gas_pressure_Pa": 10, "log10_collisions_with_a_site_per_second": [4.1, 4.1, 4.1], "the_whole_molecule": {"vibrations": "estimated", "entropy_of_adsorption_J_per_mol_K_at_250_C_and_1_bar": -199, "desorption": {"log10_prefactor_per_second_at_250_C": 18.3, "arrhenius_activation_energy_eV_at_250_C": {"r²SCAN+rVV10": 0.55, "optB88-vdW": 0.78, "HSE06-D3(BJ)": 0.67, "ωB97M-V": 0.64}, "log10_rate_constant_per_second": {"r²SCAN+rVV10": [11.7, 12.9, "at once"], "rev-vdW-DF2": [12.2, "at once", "at once"], "optB88-vdW": [9.0, 10.8, 12.0], "HSE06-D3(BJ)": [10.2, 11.8, 12.8], "ωB97M-V": [10.6, 12.1, 13.0], "spread": [3.2, null, null]}}, "log10_share_of_sites_taken_if_it_did_not_react": {"r²SCAN+rVV10": [-7.5, -8.9, -9.7], "rev-vdW-DF2": [-8.1, -9.3, -10.1], "optB88-vdW": [-4.9, -6.7, -7.9], "HSE06-D3(BJ)": [-6.1, -7.7, -8.8], "ωB97M-V": [-6.4, -8.0, -9.0], "spread": [3.2, 2.6, 2.2]}}, "reactions": [{"equation": "O–H* + Ir(MeCp)(chd) → O–Ir(chd)* + MeCpH", "vibrations": "estimated", "over_its_transition_state_from_the_bound_molecule": {"log10_prefactor_per_second_at_250_C": 12.6, "arrhenius_activation_energy_eV_at_250_C": {"r²SCAN+rVV10": 1.74, "rev-vdW-DF2": 1.73, "optB88-vdW": 1.55, "HSE06-D3(BJ)": 1.92, "ωB97M-V": 2.06}, "log10_rate_constant_per_second": {"r²SCAN+rVV10": [-8.2, -4.2, -1.5], "rev-vdW-DF2": [-7.9, -4.0, -1.3], "optB88-vdW": [-5.8, -2.3, 0.1], "HSE06-D3(BJ)": [-10.3, -5.9, -2.9], "ωB97M-V": [-12.0, -7.3, -4.1], "spread": [6.2, 5.0, 4.2]}}, "log10_reverse_rate_constant_per_second": {"r²SCAN+rVV10": [6.2, 7.5, 8.4], "rev-vdW-DF2": [6.2, 7.5, 8.4], "optB88-vdW": [5.5, 7.0, 7.9], "HSE06-D3(BJ)": [6.4, 7.7, 8.5], "ωB97M-V": [5.1, 6.6, 7.6], "spread": [1.3, 1.1, 0.9]}, "desorption_of_its_by_product": {"log10_prefactor_per_second_at_250_C": 18.3, "arrhenius_activation_energy_eV_at_250_C": {"r²SCAN+rVV10": 1.13, "rev-vdW-DF2": 1.02, "optB88-vdW": 1.13, "HSE06-D3(BJ)": 1.07, "ωB97M-V": 1.09}, "log10_rate_constant_per_second": {"r²SCAN+rVV10": [4.8, 7.4, 9.2], "rev-vdW-DF2": [6.1, 8.4, 10.0], "optB88-vdW": [4.8, 7.4, 9.1], "HSE06-D3(BJ)": [5.5, 8.0, 9.6], "ωB97M-V": [5.3, 7.8, 9.5], "spread": [1.3, 1.0, 0.9]}}, "log10_chance_that_a_colliding_molecule_reacts_before_it_leaves": {"r²SCAN+rVV10": [-21.2, -17.5, -15.3], "rev-vdW-DF2": [-20.5, -17.5, -15.5], "optB88-vdW": [-15.6, -13.2, -11.9], "HSE06-D3(BJ)": [-21.4, -17.9, -15.8], "ωB97M-V": [-22.7, -19.4, -17.1], "spread": [7.1, 6.2, 5.2]}, "log10_rate_per_site_per_second_if_it_were_the_only_reaction": {"r²SCAN+rVV10": [-17.1, -13.4, -11.3], "rev-vdW-DF2": [-16.4, -13.4, -11.5], "optB88-vdW": [-11.5, -9.1, -7.9], "HSE06-D3(BJ)": [-17.3, -13.8, -11.7], "ωB97M-V": [-18.6, -15.3, -13.1], "spread": [7.1, 6.2, 5.2]}}, {"equation": "O–H* + Ir(MeCp)(chd) → O–Ir(MeCp)(chd·H)*", "note": "By r²SCAN+rVV10 at 250 °C its product mostly falls back, so its rate rests on the assumed further step, and would be higher if that is quicker.", "vibrations": "estimated", "over_its_transition_state_from_the_bound_molecule": {"log10_prefactor_per_second_at_250_C": 12.1, "log10_rate_constant_per_second": {"r²SCAN+rVV10": [-11.1, -6.7, -3.6], "rev-vdW-DF2": [-11.0, -6.6, -3.6], "optB88-vdW": [-9.2, -5.2, -2.4], "HSE06-D3(BJ)": [-13.2, -8.4, -5.1], "ωB97M-V": [-11.6, -7.1, -4.0], "spread": [4.0, 3.2, 2.7]}}, "log10_rate_per_site_per_second_if_it_were_the_only_reaction": {"r²SCAN+rVV10": [-18.6, -16.3, -16.0], "rev-vdW-DF2": [-19.1, -17.4, -17.0], "optB88-vdW": [-14.1, -12.9, -13.2], "HSE06-D3(BJ)": [-19.3, -16.8, -16.5], "ωB97M-V": [-18.1, -15.6, -15.4], "spread": [5.2, 4.5, 3.8]}}, {"equation": "O–[C₃H₉Si]* + Ir(MeCp)(chd) → O–Ir(chd)* + [C₃H₉Si]MeCp, where the inhibitor's group is in square brackets", "vibrations": "estimated", "over_its_transition_state_from_the_bound_molecule": {"log10_prefactor_per_second_at_250_C": 11.8, "log10_rate_constant_per_second": {"r²SCAN+rVV10": [-28.7, -20.9, -15.7], "rev-vdW-DF2": [-27.8, -20.2, -15.1], "optB88-vdW": [-27.5, -20.0, -14.9], "HSE06-D3(BJ)": [-31.7, -23.4, -17.8], "ωB97M-V": [-30.3, -22.3, -16.8], "spread": [4.2, 3.4, 2.9]}}, "log10_rate_per_site_per_second_if_it_were_the_only_reaction": {"r²SCAN+rVV10": [-36.2, -29.8, -25.4], "rev-vdW-DF2": [-35.8, -29.5, -25.2], "optB88-vdW": [-32.4, -26.7, -22.8], "HSE06-D3(BJ)": [-37.8, -31.1, -26.5], "ωB97M-V": [-36.8, -30.3, -25.8], "spread": [5.4, 4.4, 3.7]}}]}}, "run_times": ["annealing of the layer with the learned potential PET-MAD and D3(BJ) (121 atoms): 353 s on 16 vCPUs (AMD EPYC).", "search for the precursor's poses on the layer with the learned potential PET-MAD and D3(BJ) (149 atoms): 819 s on 16 vCPUs (Intel Xeon).", "search for the precursor's reaction in the layer with the learned potential PET-MAD and D3(BJ), 3 runs (149 atoms): 3,430 to 3,842 s each on 16 vCPUs (AMD EPYC).", "r²SCAN+rVV10 relaxation of a molecule in the DFT code, with the learned potential PET-MAD choosing the steps (28 atoms): 173 s on 16 vCPUs (Intel Xeon).", "r²SCAN+rVV10 single point of a molecule in the DFT code, with a search for lower electronic states (28 atoms): 47 s on 16 vCPUs (AMD EPYC).", "r²SCAN+rVV10 relaxation, with the learned potential PET-MAD choosing the steps, 11 runs (121 to 149 atoms): 34 to 236 s each on 16 vCPUs (AMD EPYC, Intel Xeon).", "anneals by molecular dynamics, and relaxations with a learned potential, and not DFT, 5 runs (149 atoms): 36 to 149 s each on one shared H100.", "r²SCAN+rVV10 single point, with a search for lower electronic states, 10 runs (121 to 149 atoms): 84 to 334 s each on 16 vCPUs (AMD EPYC, Intel Xeon).", "r²SCAN+rVV10 search for a saddle in the DFT code, with the learned potential PET-MAD choosing the steps, 5 runs (149 atoms): 133 to 382 s each on 16 vCPUs (AMD EPYC, Intel Xeon).", "r²SCAN+rVV10 relaxation of a molecule in the DFT code, with the learned potential PET-MAD choosing the steps, 2 runs (14 to 26 atoms): 43 to 89 s each on 8 vCPUs (AMD EPYC).", "r²SCAN+rVV10 single point of a molecule in the DFT code, with a search for lower electronic states, 2 runs (14 to 26 atoms): 78 to 106 s each on 8 vCPUs (AMD EPYC).", "rev-vdW-DF2 single point, with a search for lower electronic states (121 atoms): 36 s on 16 vCPUs (AMD EPYC).", "optB88-vdW single point, with a search for lower electronic states (121 atoms): 48 s on 16 vCPUs (AMD EPYC).", "HSE06-D3(BJ) single point, with a search for lower electronic states (121 atoms): 704 s on 16 vCPUs (Intel Xeon).", "ωB97M-V single point, with a search for lower electronic states (121 atoms): 406 s on 16 vCPUs (AMD EPYC).", "rev-vdW-DF2 single point of a molecule in the DFT code, with a search for lower electronic states (28 atoms): 35 s on 16 vCPUs (AMD EPYC).", "optB88-vdW single point of a molecule in the DFT code, with a search for lower electronic states (28 atoms): 21 s on 16 vCPUs (AMD EPYC).", "HSE06-D3(BJ) single point of a molecule in the DFT code, with a search for lower electronic states, 2 runs (26 to 28 atoms): 51 to 97 s each on 16 vCPUs (AMD EPYC, Intel Xeon).", "ωB97M-V single point of a molecule in the DFT code, with a search for lower electronic states, 2 runs (26 to 28 atoms): 283 to 360 s each on 16 vCPUs (AMD EPYC, Intel Xeon).", "rev-vdW-DF2 single point of a molecule in the DFT code, with a search for lower electronic states, 2 runs (14 to 26 atoms): 40 to 59 s each on 8 vCPUs (Intel Xeon).", "optB88-vdW single point of a molecule in the DFT code, with a search for lower electronic states, 2 runs (14 to 26 atoms): 42 to 55 s each on 8 vCPUs (Intel Xeon).", "HSE06-D3(BJ) single point of a molecule in the DFT code, with a search for lower electronic states (14 atoms): 39 s on 8 vCPUs (Intel Xeon).", "ωB97M-V single point of a molecule in the DFT code, with a search for lower electronic states (14 atoms): 140 s on 8 vCPUs (Intel Xeon).", "rev-vdW-DF2 single points on 9 structures in the DFT code, with a search for lower electronic states (149 atoms): 1,166 s on 16 vCPUs (Intel Xeon).", "optB88-vdW single points on 9 structures in the DFT code, with a search for lower electronic states (149 atoms): 1,903 s on 16 vCPUs (Intel Xeon).", "HSE06-D3(BJ) single points on 9 structures in the DFT code, with a search for lower electronic states (149 atoms): 4,199 s on 16 vCPUs (Intel Xeon).", "ωB97M-V single points on 9 structures in the DFT code, with a search for lower electronic states (149 atoms): 17,178 s on 16 vCPUs (Intel Xeon)."]}